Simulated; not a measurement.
{"formula": "Ba2PdF6", "space_group": "Cmce", "property": "vacancy", "of": {"defect": "F vacancy", "site": ["F", "16g", 0.0825, 0.1581, 0.8416], "charge": 0}, "method": {"name": "r²SCAN supercell, relaxed in a fixed cell", "program": "dft", "known_error": "In 25 pure metals the vacancy's energy was 0.3 eV from the measured one on average and up to 1.1 eV off, and five vacancies other than O's in compounds with a gap were 0.2 to 1.1 eV too low; no alloy or metallic compound was checked, and of magnetic compounds only two oxides, whose O vacancies were 0.3 and 0.9 eV too high."}, "notes": ["It is in a supercell of 72 atoms that repeats every 11.0 Å.", "In the compound the chemical potential of F is at most its element's, and wherever it is lower, the vacancy costs less by as much.", "Only the neutral defect was calculated, though in a crystal with a gap a charged one may cost less.", "An element's sites are numbered in the order in which the structure lists them.", "The remaining notes are on the crystal's structure and ground state.", "In our tests on compounds of Rh, Ir, Pd, Pt or Au with oxygen or a halogen, the gap in r²SCAN was typically 30 to 50% narrower than HSE06's, which may itself be too wide."], "values": {"formation_energy_with_its_atom_put_in_its_element_eV": 4.14, "the_same_with_no_atom_moved_eV": 4.63, "element_as": "F₂ molecules", "change_of_net_moment_muB": 1.0}, "structure": {"cell": {"a": 17.09, "b": 6.199, "c": 6.193}, "sites": [["Ba", "8d", 0.3396, 0, 0], ["Pd", "4a", 0, 0, 0], ["F", "8e", 0.25, 0.244, 0.25], ["F", "16g", 0.0825, 0.1581, 0.8416]], "relaxed_in": "r²SCAN", "starting_structure": "a measured one from the Crystallography Open Database"}, "ground_state": {"method": "r²SCAN", "program": "dft", "energy_above_hull_meV_per_atom": 0, "magnetic_order": "none"}, "notes_on_the_results": {"notes": ["Of the sites that DFT relaxed, the cheapest is F2.", "Relaxing moves the nearest atom, Pd, by 0.21 Å inwards. The distances that shorten by 0.4 Å or more, to under 3.6 Å, are 2 F–F from 3.85 to 3.38 Å. One further F atom moves by 0.7 Å.", "The crystal's gap in r²SCAN is 2.21 eV, and the vacancy leaves 7.0 electrons in it, about 0.6 eV above the valence band (from 0.4 to 1.0 eV in this cell). Further filled levels lie up to about 0.3 eV above the valence band.", "A learned potential (PET-OMat) gave DFT its first guesses, and found no other low minimum by pushing the atoms around this vacancy. From the undistorted crystal, DFT reached the same energy. Also relaxed: F1, 0.52 eV higher (its largest move is F's 0.79 Å and its highest filled level lies about 1.4 eV above the valence band)."]}, "run_times": {"this_property": ["The learned potential PET-OMat, relaxations of a supercell with a vacancy (71 atoms, 2 defect positions): 67 s on 16 vCPUs (Intel Xeon).", "r²SCAN relaxation in a fixed cell, 9 runs (6 k-points): from 41 s (72 atoms, 5 steps) to 3.8 min (71 atoms, spin-polarised, 15 steps) on 16 vCPUs (AMD EPYC), summing to 15 min.", "r²SCAN single point, 13 runs (71 atoms, spin-polarised): from 42 s to 2.6 min (both of those: 6 k-points) on 16 vCPUs, summing to 15 min.", "r²SCAN single point, 2 runs (18 atoms): 14 s (24 k-points) and 23 s (72 k-points) on 4 vCPUs (AMD EPYC).", "Together these used 8.3 vCPU-hours.", "Its runs, timed or not, include those on the perfect crystal, but not any shared ones behind its element's energy."]}}